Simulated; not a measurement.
{"formula": "Sr2RuGaN", "space_group": "P4/mmm", "property": "relaxed structure and formation energy", "method": {"name": "r²SCAN", "program": "dft", "known_error": "On compounds other than oxides and halides in our tests, it missed measured formation enthalpies by 0.06 eV per atom and volumes by 1.6% on average. Its competing phases and elements may have used any of our builds. Put on one zero, their energies agreed within 0.13 meV per atom in nine of ten, but about one magnetic run in fifty ended in another state."}, "notes": ["A learned potential took the relaxation's first steps, and DFT finished it. No distortion of lower symmetry was looked for, except any that an order of spins or orbitals brings, so the crystal may be unstable against one.", "The hull is built from a list of measured and predicted phases of these elements, in the same method. Most of those were relaxed by a learned potential and then loosely by DFT, which in a few left the potential's cell as it was.", "In our tests the cohesive energies of 22 transition metals missed by 0.4 eV per atom on average, and a compound carries its elements' errors in proportion.", "The states at the Fermi level are averaged over about 0.1 eV.", "Our list of phases has no other structure of this formula, so none was compared."], "structure": {"cell": {"a": 5.371, "c": 3.805}, "sites": [["Sr", "2e", 0, 0.5, 0.5], ["Ru", "1a", 0, 0, 0], ["Ga", "1c", 0.5, 0.5, 0], ["N", "1b", 0, 0, 0.5]], "relaxed_in": "r²SCAN", "before_relaxation": {"source": "a calculated one from the Alexandria database", "space_group": "P4/mmm", "cell": {"a": 5.414, "c": 3.831}, "sites": [["Sr", "2e", 0, 0.5, 0.5], ["Ru", "1a", 0, 0, 0], ["Ga", "1c", 0.5, 0.5, 0], ["N", "1b", 0, 0, 0.5]]}}, "values": {"formation_energy_eV_per_atom": -0.437, "energy_above_hull_meV_per_atom": 118, "cohesive_energy_eV_per_atom": 3.94, "band_gap_eV": 0.0, "states_at_fermi_level_per_eV_per_atom": 0.4, "unenhanced_sommerfeld_coefficient_mJ_per_K2_per_mol_of_atoms": 0.94, "density_g_per_cm3": 5.45, "volume_Å3_per_atom": 21.95, "magnetic_order": "none", "dimensions_of_bonding": 3, "is_polar": false, "nearest_neighbours_Å": {"Ru–N": 1.9, "Sr–N": 2.69, "Sr–Ga": 3.29}, "neighbours": {"Sr": "2 N at 2.69 Å (180° apart), 4 Ru at 3.29 Å and 4 Ga at 3.29 Å", "Ru": "2 N at 1.90 Å (180° apart) and 8 Sr at 3.29 Å", "Ga": "8 Sr at 3.29 Å [cube]", "N": "2 Ru at 1.90 Å (180° apart) and 4 Sr at 2.69 Å [NRu₂Sr₄ octahedron]"}, "shortest_distances_of_other_pairs_Å": {"Sr–Sr": 3.8, "Ru–Ga": 3.8, "Ru–Ru": 3.8, "Ga–Ga": 3.8}, "lowest_mixture_of_other_formulas": [{"formula": "Sr2N", "space_group": "R-3m", "share_of_atoms": 0.4, "formation_energy_eV_per_atom": -0.683, "structure_is_from": "the Materials Project"}, {"formula": "SrRu2Ga3", "space_group": "Cmcm", "share_of_atoms": 0.4, "formation_energy_eV_per_atom": -0.425, "structure_is_from": "OQMD"}, {"formula": "Sr3RuN3", "space_group": "P6_3/m", "share_of_atoms": 0.156, "formation_energy_eV_per_atom": -0.717, "structure_is_from": "the Materials Project"}, {"formula": "Ru", "share_of_atoms": 0.044}], "energy_above_that_mixture_meV_per_atom": 118}, "notes_on_the_results": {"notes": ["The formation energy is relative to fcc Sr (ferromagnetic in r²SCAN, unlike the real metal; the moments lower that metal by about 8 meV per Sr atom), hcp Ru, α-Ga and N₂ molecules.", "No lower state came from starting with parallel or opposed spins."]}, "run_times": {"relaxation_and_ground_state": ["The learned potential PET-MAD, first guess at the structure, which DFT may not use (5 atoms): 11 s on 4 vCPUs (AMD EPYC).", "r²SCAN single point, 11 runs: from 8 s (5 atoms, 320 k-points, light settings) to 45 s (10 atoms, 160 k-points, spin-polarised, light settings) on 4 vCPUs (Intel Xeon), summing to 3.8 min.", "r²SCAN relaxation, 2 runs (5 atoms): 17 s (320 k-points, 5 steps) and 25 s (784 k-points, 4 steps) on 4 vCPUs (Intel Xeon).", "r²SCAN single point with band energies (5 atoms, 384 k-points, bands at 184 k-points): 22 s on 4 vCPUs (Intel Xeon).", "Together these used 20 vCPU-minutes."]}}